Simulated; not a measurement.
{"formula": "Mn5(SO3)2(SO4)(OH)4·2H2O", "space_group": "P2_1/m", "property": "electric field gradients and quadrupole couplings", "method": {"name": "r²SCAN+U (U = 1.7 eV on Mn)", "program": "dft", "known_error": "In our tests on 74 crystals, none a known magnet or with a U, 83 quadrupole couplings lay typically 10% from the measured ones, but small ones can be far off, and in four salts with nearly degenerate d orbitals Fe's Mössbauer splittings were mostly 1.6 to 3 times too large."}, "notes": ["The gradients are for atoms at rest. Vzz is the tensor's principal value of largest size. A coupling is the size of eQVzz/h, for the isotope's tabulated quadrupole moment Q (Stone, IAEA, INDC(NDS)-0833, 2021). A site's number counts its element's sites in the structure's order.", "The gradients are those of the magnetic state, whose order, uneven filling of the orbitals or slight distortion can give a site a gradient or an asymmetry that the structure's symmetry forbids. Where it makes a site's atoms differ, the largest is given. An NQR line leaves out the hyperfine field of that order, which would split it.", "Our tests had no ²H. Where water or a CH₃, NH₃ or NH₄ group turns, a measured coupling is an average, and can be far smaller.", "The remaining notes are on the crystal's structure and ground state.", "In our tests on oxides of divalent Mn or Ni, the gap in r²SCAN with a U was mostly too narrow, by up to 1.8 eV.", "r²SCAN+U can choose the wrong magnetic order, or give one to a crystal that really has none."], "caution": "Some of these results are doubtful; see the notes after them.", "values": {"sites": {"Mn1": {"Vzz_1e21_V_per_m2": 1.78, "asymmetry": 0.9, "Vzz_axis": "at 15° to its shortest bond (to O)", "isotope": "55Mn", "quadrupole_coupling_size_MHz": 14.2, "highest_NQR_line_MHz": 3.82}, "Mn2": {"Vzz_1e21_V_per_m2": 3.63, "asymmetry": 0.99, "isotope": "55Mn", "quadrupole_coupling_size_MHz": 28.9, "highest_NQR_line_MHz": 7.67}, "Mn3": {"Vzz_1e21_V_per_m2": -2.59, "asymmetry": 0.75, "Vzz_axis": "towards a neighbouring O", "isotope": "55Mn", "quadrupole_coupling_size_MHz": 20.7, "highest_NQR_line_MHz": 5.7}, "H1": {"Vzz_1e21_V_per_m2": 4.13, "asymmetry": 0.01, "isotope": "2H", "quadrupole_coupling_size_MHz": 0.285, "highest_NQR_line_MHz": 0.214}, "H2": {"Vzz_1e21_V_per_m2": 4.2, "asymmetry": 0.02, "isotope": "2H", "quadrupole_coupling_size_MHz": 0.29, "highest_NQR_line_MHz": 0.219}, "H3": {"Vzz_1e21_V_per_m2": 3.81, "asymmetry": 0.02, "isotope": "2H", "quadrupole_coupling_size_MHz": 0.263, "highest_NQR_line_MHz": 0.199}, "H4": {"Vzz_1e21_V_per_m2": 4.0, "asymmetry": 0.12, "isotope": "2H", "quadrupole_coupling_size_MHz": 0.276, "highest_NQR_line_MHz": 0.216}, "H5": {"Vzz_1e21_V_per_m2": 3.51, "asymmetry": 0.14, "isotope": "2H", "quadrupole_coupling_size_MHz": 0.243, "highest_NQR_line_MHz": 0.19}, "S1": {"Vzz_1e21_V_per_m2": -21.3, "asymmetry": 0.03, "isotope": "33S", "quadrupole_coupling_size_MHz": 35.7, "highest_NQR_line_MHz": 17.9}, "S2": {"Vzz_1e21_V_per_m2": 0.72, "asymmetry": 0.13, "isotope": "33S", "quadrupole_coupling_size_MHz": 1.21, "highest_NQR_line_MHz": 0.608}, "S3": {"Vzz_1e21_V_per_m2": -21.9, "asymmetry": 0.01, "isotope": "33S", "quadrupole_coupling_size_MHz": 36.7, "highest_NQR_line_MHz": 18.4}, "O1": {"Vzz_1e21_V_per_m2": 11.2, "asymmetry": 0.09, "isotope": "17O", "quadrupole_coupling_size_MHz": 6.96, "highest_NQR_line_MHz": 2.09}, "O2": {"Vzz_1e21_V_per_m2": 13.0, "asymmetry": 0.35, "isotope": "17O", "quadrupole_coupling_size_MHz": 8.04, "highest_NQR_line_MHz": 2.36}, "O3": {"Vzz_1e21_V_per_m2": 10.7, "asymmetry": 0.11, "isotope": "17O", "quadrupole_coupling_size_MHz": 6.65, "highest_NQR_line_MHz": 1.99}, "O4": {"Vzz_1e21_V_per_m2": 13.5, "asymmetry": 0.07, "isotope": "17O", "quadrupole_coupling_size_MHz": 8.34, "highest_NQR_line_MHz": 2.5}, "O5": {"Vzz_1e21_V_per_m2": 13.7, "asymmetry": 0.15, "isotope": "17O", "quadrupole_coupling_size_MHz": 8.48, "highest_NQR_line_MHz": 2.53}, "O6": {"Vzz_1e21_V_per_m2": 12.7, "asymmetry": 0.05, "isotope": "17O", "quadrupole_coupling_size_MHz": 7.87, "highest_NQR_line_MHz": 2.36}, "O7": {"Vzz_1e21_V_per_m2": 10.2, "asymmetry": 0.14, "isotope": "17O", "quadrupole_coupling_size_MHz": 6.31, "highest_NQR_line_MHz": 1.89}, "O8": {"Vzz_1e21_V_per_m2": 13.0, "asymmetry": 0.31, "isotope": "17O", "quadrupole_coupling_size_MHz": 8.04, "highest_NQR_line_MHz": 2.37}, "O9": {"Vzz_1e21_V_per_m2": -15.6, "asymmetry": 0.67, "isotope": "17O", "quadrupole_coupling_size_MHz": 9.63, "highest_NQR_line_MHz": 2.69}, "O10": {"Vzz_1e21_V_per_m2": 12.6, "asymmetry": 0.35, "isotope": "17O", "quadrupole_coupling_size_MHz": 7.82, "highest_NQR_line_MHz": 2.29}, "O11": {"Vzz_1e21_V_per_m2": 13.7, "asymmetry": 0.11, "isotope": "17O", "quadrupole_coupling_size_MHz": 8.47, "highest_NQR_line_MHz": 2.53}}}, "structure": {"cell": {"a": 7.584, "b": 8.572, "c": 10.863, "beta": 101.24}, "sites": [["Mn", "2e", 0.0541, 0.25, 0.1098], ["Mn", "4f", 0.0558, 0.0496, 0.36], ["Mn", "4f", 0.3092, 0.0511, 0.8943], ["H", "2e", 0.3134, 0.25, 0.3389], ["H", "2e", 0.3785, 0.25, 0.0797], ["H", "4f", 0.0306, 0.5624, 0.1321], ["H", "4f", 0.4107, 0.5153, 0.3354], ["H", "4f", 0.374, 0.6209, 0.4472], ["S", "2e", 0.2362, 0.25, 0.6129], ["S", "2e", 0.648, 0.25, 0.3107], ["S", "2e", 0.669, 0.25, 0.8851], ["O", "2e", 0.1857, 0.25, 0.3049], ["O", "2e", 0.2519, 0.25, 0.7559], ["O", "2e", 0.2702, 0.25, 0.0156], ["O", "2e", 0.5706, 0.25, 0.4258], ["O", "2e", 0.8477, 0.25, 0.3424], ["O", "2e", 0.8734, 0.25, 0.9306], ["O", "4f", 0.0375, 0.5232, 0.841], ["O", "4f", 0.1156, 0.108, 0.5672], ["O", "4f", 0.3178, 0.5571, 0.3757], ["O", "4f", 0.3983, 0.6079, 0.0495], ["O", "4f", 0.4155, 0.6078, 0.7622]], "relaxed_in": "r²SCAN+U (U = 1.7 eV on Mn)", "starting_structure": "a measured one from the Crystallography Open Database"}, "ground_state": {"method": "r²SCAN+U", "program": "dft", "energy_above_hull_meV_per_atom": 31, "magnetic_order": "ferrimagnetic", "kind_of_order_is_decided_in_this_method": false}, "notes_on_the_results": {"notes": ["By Löwdin's projections, Mn1's d orbitals hold 5.21 electrons, and dxy + dx²−y² − (dxz + dyz)/2 − dz² is +0.02, with z along the axis of Vzz; Mn2's d orbitals hold 5.20 electrons, and dxy + dx²−y² − (dxz + dyz)/2 − dz² is +0.02, with z along the axis of Vzz; Mn3's d orbitals hold 5.20 electrons, and dxy + dx²−y² − (dxz + dyz)/2 − dz² is −0.01, with z along the axis of Vzz. These counts move charge from anions to cations, so they compare only between sites with like neighbours, and to about 0.03 electron. A positive imbalance makes Vzz more positive, but uneven p orbitals, which aren't counted, often outweigh it.", "Where the asymmetry is near 1, Vzz's sign and axis say little.", "The remaining notes are on the crystal's structure and ground state.", "The magnetic order is undecided, since the lowest states are too close to rank with confidence."]}, "run_times": {"this_property": ["r²SCAN+U single point with electric field gradients (64 atoms, 72 k-points, spin-polarised): 2.3 min on 16 vCPUs (AMD EPYC).", "r²SCAN+U single point (64 atoms, 72 k-points, spin-polarised): 2.5 min on 16 vCPUs (AMD EPYC).", "Together these used 78 vCPU-minutes."]}}